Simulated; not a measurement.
{"material": "amorphous Si₅₅Ca₂₇Al₁₈ oxynitride with 14% N", "family": "silicate glasses and oxynitrides", "design": {"base": "Si", "second": "Al", "second_percent": 18, "third": "Ca", "third_percent": 27, "fourth": null, "fourth_percent": 0, "nitrogen": 14}, "nominal_atomic_percent": {"Al": 7.11, "Ca": 10.66, "N": 8.47, "O": 52.04, "Si": 21.72}, "method": "The learned potential PET-MAD-S 1.6 cooled 6 melts of about 100 atoms (starting temperature 3800 to 4400 K) at 83 to 96 K/ps, with its pressure corrected to DFT's, to 45% of their starting temperature, and then to 300 K in a few ps. r²SCAN+rVV10 then relaxed each glass's atoms and volume at 0 K. Springs kept the hot anions from pairing. So fast a quench leaves more disorder than a real glass has, and the composition may really crystallise or unmix. VASP then calculated the cells in r²SCAN+rVV10 at one k-point, without spin. A cell counts as relaxed if no force is over 0.15 eV/Å. A learned potential proposes how the ions follow a strain or a field, and directions in which it slides are pinned. That can leave one cell's modulus a fifth too high. The moduli are Voigt's averages, an upper bound. Neighbours are counted within 1.32 times the cation's usual distance to its three nearest anions, and their means are over the cations. The mean bond length averages each kind of bond's median. The formation energy is from the elements' crystals and molecules, whose runs had their own cutoff and k-meshes, with no correction. The electrons' responses are plain r²SCAN's. The spectrum is of independent electrons on a finer mesh, with the empty bands raised by HSE06's shift. Tauc's line is fitted where α is 30,000 to 200,000 per cm, and no gap is given where it ends well below the cells' lowest transitions. The index is at 633 nm, from ε∞ in a finite field, with that spectrum's dispersion.", "check_against_measurements": {"summary": "Against measurements on dense films and bulk glasses of oxides and oxynitrides, this method's mean error, and its root-mean-square error in a change, were: density 1% low and 5% (45 cases); Young's modulus 18% low and 21% (29 cases); index 1% high and 3% (34 cases); dielectric constant κ 3% low and 37% (76 cases); Tauc gap 13% low and 23% (31 cases, and 1 with no value). Over amorphous materials of all sorts, they were 1% high and 2% for 50 bond lengths, and 1% high and 13% for 53 coordination numbers. No formation energy or thermal conductivity was compared.", "properties": {"density": {"bar": "met", "least_change_taken_as_resolved": "12%"}, "Young's modulus": {"bar": "missed, with an error in a change of 21% (23% among films), against a bar of 11% and 64% for predicting no change", "least_change_taken_as_resolved": "26%"}, "refractive index": {"bar": "missed, with an error in a change of 4.1% among films, against a bar of 3.5% and 19% for predicting no change", "least_change_taken_as_resolved": "7%"}, "dielectric constant κ": {"bar": "missed, with an error in a change of 37% (45% among films), against a bar of 15% and 90% for predicting no change", "least_change_taken_as_resolved": "57%"}, "Tauc gap": {"bar": "missed, with an error in a change of 23%, against a bar of 9% and 39% for predicting no change", "least_change_taken_as_resolved": "26%"}, "mean bond length": {"bar": "missed, with an error in a change of 2.7% among films, against a bar of 2% and 22% for predicting no change", "least_change_taken_as_resolved": "4%"}, "mean coordination number": {"bar": "missed, with an error in a change of 13% (15% among films), against a bar of 10% and 69% for predicting no change", "least_change_taken_as_resolved": "17%"}}}, "density_g_per_cm3": {"mean": 2.772, "standard_error": 0.044, "cells": 6}, "youngs_modulus_gpa": {"mean": 89.543, "standard_error": 3.442, "cells": 6}, "refractive_index": {"mean": 1.671, "standard_error": 0.013, "cells": 4}, "static_dielectric_constant": {"mean": 8.187, "standard_error": 0.341, "cells": 4}, "tauc_gap_ev": {"mean": 5.535, "standard_error": 0.113, "cells": 4}, "mean_coordination": {"mean": 4.582, "standard_error": 0.049, "cells": 6}, "mean_bond_length_angstrom": {"mean": 1.943, "standard_error": 0.006, "cells": 6}, "formation_energy_ev_per_atom": {"mean": -2.848, "standard_error": 0.011, "cells": 6}, "reuss_lower_bound_on_youngs_modulus_gpa": 75.957, "neighbours": {"Al": {"N": {"number": 0.605, "median_distance_angstrom": 1.852}, "O": {"number": 3.558, "median_distance_angstrom": 1.775}}, "Ca": {"N": {"number": 0.734, "median_distance_angstrom": 2.547}, "O": {"number": 5.219, "median_distance_angstrom": 2.405}}, "N": {"Al": {"number": 0.51, "median_distance_angstrom": 1.852}, "Ca": {"number": 0.922, "median_distance_angstrom": 2.547}, "Si": {"number": 2.0, "median_distance_angstrom": 1.693}}, "O": {"Al": {"number": 0.49, "median_distance_angstrom": 1.775}, "Ca": {"number": 1.071, "median_distance_angstrom": 2.405}, "Si": {"number": 1.359, "median_distance_angstrom": 1.64}}, "Si": {"N": {"number": 0.785, "median_distance_angstrom": 1.693}, "O": {"number": 3.262, "median_distance_angstrom": 1.64}}}, "spectrum": {"note": "Near and below the gap it includes the defect states that so fast a quench leaves.", "photon_energy_ev": [4.5, 5.0, 5.5, 6.0, 6.5, 7.0, 7.5, 8.0, 8.5], "epsilon_2": [0.002, 0.012, 0.041, 0.115, 0.228, 0.43, 0.749, 1.145, 1.523]}, "notes_on_the_results": {"remarks": ["HSE06's highest filled and lowest empty levels at Γ, which may be a defect's, lie 4.85, 4.19, 4.22, 4.35 eV apart in the cells. It puts the six levels on each side of the gap 1.06 eV further apart, on average, than r²SCAN does.", "Tauc's line is fitted to the cells' mean r²SCAN spectrum of independent electrons, raised by that much, where α is 30,000 to 200,000 cm⁻¹. α first reaches 10,000 cm⁻¹ at 5.65 eV and 100,000 cm⁻¹ at 7.20 eV.", "The cells' own indices are 1.698, 1.661, 1.638, 1.685, and those cells' mean density is 2.797 g/cm³."]}, "run_times": ["melt and quench on the learned potential PET-MAD-S 1.6 (with VASP's single points, to correct its pressure), 6 runs (99 to 101 atoms): 5,405 to 6,268 s each on 4 vCPUs (AMD EPYC).", "r²SCAN+rVV10 relaxation in VASP, 6 runs (99 to 101 atoms): 251 to 1,041 s each on 16 vCPUs (AMD EPYC, Intel Xeon).", "r²SCAN response to a field in VASP, 4 runs (99 to 101 atoms): 789 to 1,593 s each on 16 vCPUs (AMD EPYC, Intel Xeon).", "r²SCAN+rVV10 force constants in VASP, 4 runs (99 to 101 atoms): 581 to 1,123 s each on 16 vCPUs (AMD EPYC).", "r²SCAN+rVV10 elastic constants in VASP, 6 runs (99 to 101 atoms): 703 to 1,160 s each on 16 vCPUs (AMD EPYC, Intel Xeon).", "HSE06 levels in VASP, 4 runs (99 to 101 atoms): 155 to 287 s each on 16 vCPUs (AMD EPYC, Intel Xeon).", "r²SCAN optical spectrum in VASP, 4 runs (99 to 101 atoms): 479 to 946 s each on 16 vCPUs (AMD EPYC, Intel Xeon)."]}